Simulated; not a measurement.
{"material": "ZrO2 with In on 6.25% of the cation sites and compensating vacancies on 1.56% of the O sites, stress-free", "wanted": "its permittivity, stiffness and piezoelectric constants", "series": ["ZrO2 with 2 X on cation sites and 1 anion vacancy, in a cell of 32 formula units, stress-free: the element X changes", "Fluorite oxides with 2 In on cation sites and 1 anion vacancy, in a cell of 32 formula units, stress-free: the host changes", "ZrO2 with 2n In on cation sites and n anion vacancies, in a cell of 32 formula units, stress-free: the number n changes"], "method": "Plane-wave PAW DFT in our DFT code, at 0 K, in a neutral periodic cell of 32 formula units, Zr30In2O63, with a smooth cutoff centred at 570 eV (510 in HSE06). Structures were searched with the learned potential PET-MAD, and relaxed on the forces of r²SCAN+rVV10. The cations are in one fixed quasi-random arrangement. Vacancies and guest anions are on the lowest sites that a search of each stress-free phase found. The search for the tetragonal phase leans against forms in which Hf and Zr lose their eighth bond, so such a form can lie lower. The cell's edges are relaxed and its angles held, but for the monoclinic one. Values in r²SCAN, PBEsol, LDA and HSE06 are each relaxed again in that functional, on its own lattice. Gaps are between the last filled and the first empty level on four k-points that include Γ, after a search for lower electronic states. Optical permittivities and Born charges are by perturbation theory, on k-points that our DFT code refines. The ions' harmonic response, the stiffness and the Berry phases are by finite differences on the k-point (¼, ¼, ¼), and in HSE06 on those four points.", "definitions": "Permittivities are relative and at fixed strain, stiffnesses are at fixed field, and piezoelectric constants are the proper ones. All are those of one domain, with no part from moving walls, hopping defects or a change of phase. Axes 1, 2 and 3 are x, y and z, which lie along or near each cell's a, b and c. In the polar phase a is the long axis, and c points along the polarisation as counted from the fluorite structure. The tetragonal phase has a cell like the fluorite's, and its fourfold axis is that of its largest shift, which is usually a. d33f is along c, with the plane across it clamped. A mean is a third of the trace. The effective polar frequency is that at which one vibration with all the Born charges' strength would give the ions' part of the permittivity. The shifts are means along axis 3, for a field or a strain along it, and linearity is tested only there. Coordinations are Hoppe's effective ones.", "known_errors": ["Mean errors of r²SCAN+rVV10 against measurements at room temperature, with marks that were set beforehand: monoclinic and polar fluorites' static permittivity, 17% on 4 values (mark 25%); bulk yttria-stabilised zirconia's static permittivity, 21% on 4 values (mark 20%) and 44% on 1 change with doping, which misses; doped tetragonal and cubic films' static permittivity, 41% on 6 values (mark 25%), which misses; yttria-stabilised zirconia's optical permittivity, 9% on 1 value (mark 10%).", "For HfO2 and its alloys alone, the sizes were off by these amounts: static permittivity −31 to +145% (8 values).", "For ZrO2 and its alloys alone, the sizes were off by these amounts: static permittivity −11 to +27% (6 values); optical permittivity +9% (1 value).", "Laboratories differ by up to about half on these permittivities. Stiffnesses, piezoelectric constants, strained films and uncompensated vacancies weren't checked against measurements.", "Against denser k-meshes, in one or two doped cells, the semilocal permittivities, stiffnesses and e33 moved by 0.2% at most, and the shears' e by under 2%, but the one k-point splits tetragonal HfO2's two equal principal values by up to 6%.", "In 16 polar cells VASP, along our DFT code's patterns of shifts, differed on average by 2.9% in the ions' part of ε33, 3.7% in e33 and 0.6% in C33.", "In 3 doped hafnias, the standard deviation between two or three quasi-random arrangements was 0 to 2% in the monoclinic phase's mean static permittivity, 1 to 5% in the polar one's, 18 to 39% in the tetragonal one's and 7 to 43% in e33.", "In 5 doped zirconias, the standard deviation between two or three quasi-random arrangements was 0 to 1% in the monoclinic phase's mean static permittivity, 1 to 10% in the polar one's, 2 to 7% in the tetragonal one's and 3 to 32% in e33."], "phases": {"polar orthorhombic (Pca2₁)": {"mean_static_permittivity": {"r²SCAN+rVV10": 24.6, "r²SCAN": 25.4, "PBEsol": 26.0, "LDA": 24.3, "HSE06": 24.5}, "static_permittivity_11_22_33": {"r²SCAN+rVV10": [20.8, 25.8, 27.3], "r²SCAN": [21.3, 26.9, 28.2], "PBEsol": [22.1, 27.8, 28.1], "LDA": [20.8, 25.8, 26.4], "HSE06": [20.6, 25.8, 27.1]}, "mean_optical_permittivity": {"r²SCAN+rVV10": 5.0, "r²SCAN": 4.98, "PBEsol": 5.46, "LDA": 5.44, "HSE06": 4.63}, "e33_C_per_m2": {"r²SCAN+rVV10": -1.36, "r²SCAN": -1.21, "PBEsol": -1.29, "LDA": -1.48, "HSE06": -1.15}, "e31_C_per_m2": {"r²SCAN+rVV10": -1.42, "r²SCAN": -1.69, "PBEsol": -1.36, "LDA": -0.98, "HSE06": -1.77}, "e32_C_per_m2": {"r²SCAN+rVV10": -1.61, "r²SCAN": -1.6, "PBEsol": -1.51, "LDA": -1.45, "HSE06": -1.52}, "e15_C_per_m2": {"r²SCAN+rVV10": -0.15, "r²SCAN": -0.2, "PBEsol": -0.15, "LDA": -0.07, "HSE06": -0.22}, "e24_C_per_m2": {"r²SCAN+rVV10": 0.7, "r²SCAN": 0.7, "PBEsol": 0.74, "LDA": 0.75, "HSE06": 0.62}, "d33_pm_per_V": {"r²SCAN+rVV10": -2.0, "r²SCAN": -1.3, "PBEsol": -1.9, "LDA": -2.8, "HSE06": -1.1}, "d31_pm_per_V": {"r²SCAN+rVV10": -2.2, "r²SCAN": -3.6, "PBEsol": -2.2, "LDA": -0.5, "HSE06": -4.1}, "d32_pm_per_V": {"r²SCAN+rVV10": -2.7, "r²SCAN": -2.5, "PBEsol": -2.6, "LDA": -2.6, "HSE06": -2.1}, "d15_pm_per_V": {"r²SCAN+rVV10": -1.9, "r²SCAN": -2.7, "PBEsol": -2.0, "LDA": -0.9, "HSE06": -3.0}, "d24_pm_per_V": {"r²SCAN+rVV10": 8.6, "r²SCAN": 8.8, "PBEsol": 9.7, "LDA": 9.3, "HSE06": 7.5}, "d33f_pm_per_V": {"r²SCAN+rVV10": -3.6, "r²SCAN": -3.17, "PBEsol": -3.53, "LDA": -3.92, "HSE06": -2.9}, "C11_C22_C33_GPa": {"r²SCAN+rVV10": [360, 379, 378], "r²SCAN": [339, 377, 380], "PBEsol": [348, 365, 365], "LDA": [383, 384, 378], "HSE06": [337, 392, 394]}, "C23_C13_C12_GPa": {"r²SCAN+rVV10": [129, 113, 145], "r²SCAN": [128, 104, 135], "PBEsol": [127, 113, 143], "LDA": [136, 129, 162], "HSE06": [132, 102, 133]}, "C44_C55_C66_GPa": {"r²SCAN+rVV10": [81, 79, 112], "r²SCAN": [80, 74, 107], "PBEsol": [76, 75, 106], "LDA": [80, 82, 114], "HSE06": [83, 73, 107]}, "Hill_bulk_and_shear_moduli_GPa": {"r²SCAN+rVV10": [210, 101], "r²SCAN": [203, 98], "PBEsol": [205, 96], "LDA": [222, 101], "HSE06": [205, 100]}, "gap_eV": {"r²SCAN+rVV10": 3.84, "r²SCAN": 3.9, "PBEsol": 3.42, "LDA": 3.4, "HSE06": 5.03}, "lattice_constants_A": {"r²SCAN+rVV10": [5.269, 5.069, 5.1], "r²SCAN": [5.285, 5.08, 5.114], "PBEsol": [5.257, 5.06, 5.089], "LDA": [5.212, 5.025, 5.05], "HSE06": [5.268, 5.066, 5.099]}, "what_explains_them_in_r²SCAN+rVV10": {"volume_per_cation_site_A3": 34.05, "density_g_per_cm3": 6.056, "by_element": {"In": {"coordination": 6.2, "bond_A": 2.186, "bader_charge_e": 2.0, "mean_born_charge_e": 3.66, "shift_against_O_pm_per_MV_per_cm": 1.0, "shift_against_O_pm_per_percent_of_strain": -1.19}, "Zr": {"coordination": 6.7, "bond_A": 2.144, "bader_charge_e": 2.69, "mean_born_charge_e": 5.34, "shift_against_O_pm_per_MV_per_cm": 0.92, "shift_against_O_pm_per_percent_of_strain": -1.03}, "O": {"coordination": 3.4, "bond_A": 2.145, "bader_charge_e": -1.34, "mean_born_charge_e": -2.66}}, "largest_shear_stress_that_the_held_shape_leaves_GPa": 0.6, "anions'_mean_polar_shift_A": 0.267, "vacancies'_and_guest_anions'_sites": [{"what": "anion vacancy", "bonded_sites": ["In", "Zr", "Zr"], "nearest_dopant_A": 2.2}], "effective_polar_frequency_per_cm": 303, "ions'_part_of_the_permittivity_33": {"linear": 22.3, "between fields of ±1 MV/cm": 22.3}, "with_the_ions_clamped": {"e33_C_per_m2": 0.61, "C33_GPa": 422}, "ions'_part_of_e33_C_per_m2": {"linear": -1.97, "between strains of ±0.5%": -1.98}}}, "tetragonal (P4₂/nmc)": {"mean_static_permittivity": {"r²SCAN+rVV10": 46.3, "r²SCAN": 54.1, "PBEsol": 50.3, "LDA": 39.3, "HSE06": 51.7}, "static_permittivity's_principal_values": {"r²SCAN+rVV10": [19.3, 58.3, 61.4], "r²SCAN": [19.1, 68.1, 75.1], "PBEsol": [20.7, 62.8, 67.3], "LDA": [21.2, 47.9, 48.9], "HSE06": [19.3, 62.9, 73.0]}, "mean_optical_permittivity": {"r²SCAN+rVV10": 5.06, "r²SCAN": 5.03, "PBEsol": 5.54, "LDA": 5.55, "HSE06": 4.69}, "Hill_bulk_and_shear_moduli_GPa": {"r²SCAN+rVV10": [188, 72]}, "gap_eV": {"r²SCAN+rVV10": 4.14, "r²SCAN": 4.14, "PBEsol": 3.59, "LDA": 3.64, "HSE06": 5.23}, "lattice_constants_A": {"r²SCAN+rVV10": [5.194, 5.086, 5.088], "r²SCAN": [5.22, 5.098, 5.1], "PBEsol": [5.176, 5.075, 5.077], "LDA": [5.11, 5.037, 5.039], "HSE06": [5.197, 5.081, 5.083]}, "share_of_Hf_and_Zr_with_eight_bonds_of_those_that_vacancies_allow": {"r²SCAN+rVV10": 1.0, "r²SCAN": 1.0, "PBEsol": 1.0, "LDA": 1.0, "HSE06": 1.0}, "what_explains_them_in_r²SCAN+rVV10": {"volume_per_cation_site_A3": 33.61, "density_g_per_cm3": 6.137, "by_element": {"In": {"coordination": 6.2, "bond_A": 2.201, "bader_charge_e": 2.01, "mean_born_charge_e": 3.64, "shift_against_O_pm_per_MV_per_cm": 2.11}, "Zr": {"coordination": 6.7, "bond_A": 2.156, "bader_charge_e": 2.7, "mean_born_charge_e": 5.42, "shift_against_O_pm_per_MV_per_cm": 2.23}, "O": {"coordination": 3.4, "bond_A": 2.158, "bader_charge_e": -1.35, "mean_born_charge_e": -2.7}}, "largest_shear_stress_that_the_held_shape_leaves_GPa": 0.2, "anions'_mean_tetragonal_shift_along_a_b_c_A": [0.25, 0.0, 0.01], "vacancies'_and_guest_anions'_sites": [{"what": "anion vacancy", "bonded_sites": ["In", "Zr", "Zr", "Zr"], "nearest_dopant_A": 2.1}], "effective_polar_frequency_per_cm": 211, "ions'_part_of_the_permittivity_33": {"linear": 55.5, "between fields of ±1 MV/cm": 55.3}}}, "monoclinic (P2₁/c)": {"mean_static_permittivity": {"r²SCAN+rVV10": 19.3, "r²SCAN": 19.7, "PBEsol": 20.3, "LDA": 19.1, "HSE06": 19.0}, "static_permittivity's_principal_values": {"r²SCAN+rVV10": [15.9, 20.3, 21.8], "r²SCAN": [16.3, 20.7, 22.2], "PBEsol": [16.7, 21.2, 22.9], "LDA": [15.8, 20.0, 21.6], "HSE06": [16.0, 19.8, 21.2]}, "mean_optical_permittivity": {"r²SCAN+rVV10": 4.83, "r²SCAN": 4.8, "PBEsol": 5.25, "LDA": 5.24, "HSE06": 4.46}, "Hill_bulk_and_shear_moduli_GPa": {"r²SCAN+rVV10": [174, 89]}, "gap_eV": {"r²SCAN+rVV10": 3.79, "r²SCAN": 3.84, "PBEsol": 3.33, "LDA": 3.32, "HSE06": 4.97}, "lattice_constants_A": {"r²SCAN+rVV10": [5.306, 5.141, 5.224], "r²SCAN": [5.339, 5.164, 5.221], "PBEsol": [5.308, 5.14, 5.208], "LDA": [5.254, 5.097, 5.177], "HSE06": [5.331, 5.16, 5.196]}, "what_explains_them_in_r²SCAN+rVV10": {"angles_deg": [90.0, 90.0, 99.1], "volume_per_cation_site_A3": 35.18, "density_g_per_cm3": 5.863, "by_element": {"In": {"coordination": 6.1, "bond_A": 2.173, "bader_charge_e": 2.0, "mean_born_charge_e": 3.56, "shift_against_O_pm_per_MV_per_cm": 0.56}, "Zr": {"coordination": 6.6, "bond_A": 2.14, "bader_charge_e": 2.68, "mean_born_charge_e": 5.27, "shift_against_O_pm_per_MV_per_cm": 0.57}, "O": {"coordination": 3.4, "bond_A": 2.142, "bader_charge_e": -1.34, "mean_born_charge_e": -2.62}}, "largest_shear_stress_that_the_held_shape_leaves_GPa": 0.5, "vacancies'_and_guest_anions'_sites": [{"what": "anion vacancy", "bonded_sites": ["In", "Zr", "Zr"], "nearest_dopant_A": 2.1}], "effective_polar_frequency_per_cm": 346, "ions'_part_of_the_permittivity_33": {"linear": 15.4, "between fields of ±1 MV/cm": 15.4}}}}, "changes": {"from": "ZrO2, stress-free", "the polar phase's mean static permittivity": {"r²SCAN+rVV10": -0.4, "r²SCAN": -0.4, "PBEsol": -0.4, "LDA": -0.2, "HSE06": -0.3, "methods_agree_on_the_sign": "too close to tell"}, "the polar phase's e33, in C/m²": {"r²SCAN+rVV10": 0.3, "r²SCAN": 0.27, "PBEsol": 0.27, "LDA": 0.3, "HSE06": 0.26, "methods_agree_on_the_sign": "yes"}, "the polar phase's d33 with its plane clamped, in pm/V": {"r²SCAN+rVV10": 0.83, "r²SCAN": 0.73, "PBEsol": 0.76, "LDA": 0.84, "HSE06": 0.66, "methods_agree_on_the_sign": "yes"}, "the tetragonal phase's mean static permittivity": {"r²SCAN+rVV10": -2.4, "r²SCAN": -2.7, "PBEsol": -1.2, "LDA": -0.9, "HSE06": -0.6, "methods_agree_on_the_sign": "yes"}, "the monoclinic phase's mean static permittivity": {"r²SCAN+rVV10": -0.5, "r²SCAN": -0.4, "PBEsol": -0.3, "LDA": -0.4, "HSE06": -0.2, "methods_agree_on_the_sign": "too close to tell"}}, "r²SCAN+rVV10_structure_of_the_polar_phase": {"cell_A": [[10.538, 0.0, 0.0], [0.0, 10.138, 0.0], [0.0, 0.0, 10.2]], "fractional_positions": {"In": "0.9894 0.9873 0.0128; 0.7657 0.4964 0.7450", "Zr": "0.9844 0.9914 0.5020; 0.0141 0.7608 0.7519; 0.0158 0.7586 0.2507; 0.9834 0.4920 0.0007; 0.9850 0.4965 0.4939; 0.0247 0.2784 0.7411; 0.0142 0.2568 0.2501; 0.7478 0.9842 0.7421; 0.7647 0.9904 0.2485; 0.7347 0.7581 0.9970; 0.7331 0.7554 0.4956; 0.7651 0.4910 0.2495; 0.7381 0.2586 0.0016; 0.7373 0.2598 0.5028; 0.4839 0.9923 0.0016; 0.4819 0.9911 0.4991; 0.5125 0.7547 0.7495; 0.5151 0.7571 0.2480; 0.4868 0.4875 0.0027; 0.4857 0.4898 0.5006; 0.5176 0.2590 0.7521; 0.5169 0.2572 0.2515; 0.2635 0.9909 0.7534; 0.2650 0.9903 0.2513; 0.2355 0.7565 0.0006; 0.2336 0.7583 0.5024; 0.2702 0.4945 0.7523; 0.2656 0.4911 0.2503; 0.2325 0.2575 0.0019; 0.2365 0.2566 0.4980", "O": "0.8657 0.8848 0.8709; 0.8798 0.8553 0.6241; 0.8654 0.8581 0.3755; 0.8803 0.8468 0.1270; 0.9334 0.5951 0.8255; 0.8170 0.5910 0.5549; 0.9347 0.5887 0.3139; 0.8142 0.5878 0.0659; 0.8806 0.3360 0.8745; 0.8882 0.3617 0.6188; 0.8647 0.3556 0.3728; 0.8842 0.3589 0.1254; 0.8283 0.0994 0.5927; 0.9313 0.0917 0.3277; 0.8195 0.0943 0.0763; 0.6083 0.8936 0.8721; 0.6284 0.8901 0.6198; 0.6133 0.8932 0.3718; 0.6344 0.8935 0.1214; 0.6852 0.6712 0.8156; 0.5652 0.6580 0.5688; 0.6837 0.6604 0.3158; 0.5682 0.6587 0.0679; 0.6163 0.3889 0.8782; 0.6335 0.3902 0.6246; 0.6166 0.3922 0.3759; 0.6341 0.3924 0.1270; 0.6899 0.1538 0.8262; 0.5734 0.1518 0.5780; 0.6827 0.1559 0.3276; 0.5689 0.1575 0.0745; 0.3638 0.8559 0.8746; 0.3811 0.8570 0.6251; 0.3642 0.8551 0.3747; 0.3861 0.8565 0.1244; 0.4360 0.5876 0.8225; 0.3180 0.5907 0.5716; 0.4345 0.5890 0.3191; 0.3184 0.5892 0.0709; 0.3663 0.3538 0.8751; 0.3859 0.3546 0.6256; 0.3662 0.3561 0.3749; 0.3844 0.3538 0.1258; 0.4280 0.0937 0.8232; 0.3176 0.0916 0.5735; 0.4318 0.0916 0.3235; 0.3163 0.0900 0.0715; 0.1150 0.8936 0.8770; 0.1318 0.8961 0.6268; 0.1152 0.8932 0.3776; 0.1401 0.8858 0.1309; 0.1853 0.6630 0.8172; 0.0655 0.6618 0.5721; 0.1825 0.6564 0.3249; 0.0681 0.6571 0.0708; 0.1229 0.4015 0.8728; 0.1367 0.3975 0.6235; 0.1159 0.3914 0.3737; 0.1348 0.3934 0.1241; 0.1623 0.1532 0.8248; 0.0697 0.1603 0.5732; 0.1827 0.1571 0.3232; 0.0695 0.1619 0.0758"}}, "run_times": ["one phase's search with PET-MAD, and its r²SCAN+rVV10 relaxations in our DFT code, 6 runs (95 atoms): 459 to 1,641 s each on 8 vCPUs (AMD EPYC).", "r²SCAN+rVV10 relaxations and responses to fields and strains, for 3 phases, in our DFT code (95 atoms): 205 s on one H200.", "the phases relaxed again in r²SCAN, in our DFT code, with steps from PET-MAD (95 atoms): 155 s on 8 vCPUs (AMD EPYC).", "r²SCAN relaxations and responses to fields and strains, for 3 phases, in our DFT code (95 atoms): 108 s on one H200.", "the phases relaxed again in PBEsol, in our DFT code, with steps from PET-MAD (95 atoms): 120 s on 8 vCPUs (AMD EPYC).", "PBEsol relaxations and responses to fields and strains, for 3 phases, in our DFT code (95 atoms): 95 s on one H200.", "the phases relaxed again in LDA, in our DFT code, with steps from PET-MAD (95 atoms): 130 s on 8 vCPUs (AMD EPYC).", "LDA relaxations and responses to fields and strains, for 3 phases, in our DFT code (95 atoms): 78 s on one H200.", "HSE06 relaxations and responses to fields and strains, for 3 phases, in our DFT code (95 atoms): 339 s on one H200."]}